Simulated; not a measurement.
{"formula": "Ag2Sc2NpSe6", "space_group": "C2/m", "property": "Bader charges", "method": {"name": "r²SCAN+rVV10, with Bader's analysis of the density", "program": "our DFT code", "known_error": "In our tests on over 100 crystals, our DFT code's and VASP's mean charges of an element differed by 0.01 e in the median, and by about 0.3 e at most, in perchlorates, where our DFT code's match a calculation with all the electrons."}, "notes": ["A Bader charge is not an oxidation state: in a salt it's usually smaller, and in an alloy it also counts how the atoms share the space.", "Our own script averages the atoms' charges, and gives any maximum of the density on a bond between two like atoms of a non-metal or metalloid to those atoms.", "The values leave out spin–orbit coupling.", "The remaining notes are on the crystal's structure and ground state.", "A partly filled 5f shell has several states in r²SCAN, and a calculation can end in one that is up to 0.1 eV per atom above the lowest, with another gap and another ranking of the magnetic orders.", "The ground state's moments on neptunium are the spins alone, without the orbital moments that spin–orbit coupling brings. The real moments on neptunium, and their order, may be quite different, or they may vanish.", "r²SCAN puts the filled 5f levels of neptunium too high and the empty ones too low, so the real gap may be much wider than r²SCAN's.", "r²SCAN+rVV10 can choose the wrong magnetic order, or give one to a crystal that really has none."], "structure": {"cell": {"a": 6.849, "b": 11.987, "c": 6.685, "beta": 102.45}, "sites": [["Ag", "4g", 0, 0.1229, 0], ["Sc", "4h", 0, 0.3325, 0.5], ["Np", "2c", 0, 0, 0.5], ["Se", "4i", 0.2995, 0, 0.2676], ["Se", "8j", 0.2218, 0.1739, 0.7327]], "relaxed_in": "r²SCAN+rVV10", "starting_structure": "a calculated one from the Alexandria database"}, "values": {"mean_charges_e": {"Ag": 0.4, "Sc": 1.8, "Np": 1.87, "Se": -1.04}, "mean_basin_volumes_Å3": {"Ag": 19.6, "Sc": 10.8, "Np": 19.7, "Se": 31.2}}, "ground_state": {"method": "r²SCAN+rVV10", "program": "our DFT code", "energy_above_hull_meV_per_atom": 39, "magnetic_order": "antiferromagnetic"}, "run_times": {"this_property": ["Our DFT code, r²SCAN+rVV10 single point with Bader charges (22 atoms, 96 k-points, spin-polarised): 5.2 min on 16 vCPUs (Intel Xeon)."]}}